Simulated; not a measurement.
{"fragment": "HCN", "formula": "CHN", "face": "PtSi(011)", "about": "Part of a network of reactions for the thermal atomic layer deposition of PtSi on itself. The slab was cut from the crystal at rev-vdW-DF2's lattice (a = 5.657, b = 3.626, c = 5.967 Å), and is 8.2 Å thick, with its lowest 50% of atoms held and Si outermost. In rev-vdW-DF2 it had the lowest surface energy of 37 endings of 9 low-index faces that aren't polar, each in its smallest cell, at chemical potentials midway between those of the film's equilibria with its two neighbouring solids. In rev-vdW-DF2's tests of this slab with Cl, CO and an adatom, a finer k-mesh than the energies' moved an energy of adsorption by up to 0.02 eV (1.4%), and more held layers by 0.11 eV (9.7%), where the percentages are of those energies' mean size.", "method": "Plane-wave PAW DFT. rev-vdW-DF2 made the structures and vibrations, from starts that learned potentials proposed, and r²SCAN+rVV10, optB88-vdW and RPBE are single points on those structures. optB88-vdW is close kin to rev-vdW-DF2, so their agreement shows little, and RPBE has no dispersion, so it binds large fragments too weakly. A star marks what is adsorbed. Each fragment is alone in its cell on a clean face, where a film that grows is crowded and rough. Energies are electronic, with no zero-point energy unless they say so. The slab is Pt48Si48, with its lowest 48 atoms held, in a cell of 1.58 nm² by 25 Å, with a dipole correction. Its k-mesh is 2×2 shifted for structures and 2×2 shifted for energies, which are extrapolated from a Gaussian smearing of 0.2 eV. Each energy had a search for lower electronic states. rev-vdW-DF2's also tested for a magnet, and the other methods have spin only where it found one. Free molecules and solids were relaxed in rev-vdW-DF2 too, in cells and meshes of their own, and each method has one cutoff for them and the slab. Atoms count as bonded within 1.22 times the sum of their covalent radii plus 0.1 Å, and hollows of different stacking aren't told apart. Wavenumbers are with the slab held still, so by the reduced mass the stretch of a bond to one of its atoms is too low, by up to about half where that atom is much the lighter.", "search": "The learned potential PET-MAD relaxed 40 starts, which were made by docking it at random sites. It then tried 16 changes to the lowest. Another learned potential relaxed 96 more starts. DFT relaxed 2 of the proposed structures.", "known_errors": ["Against 9 binding energies of H, O and small molecules on Ru, Rh and Ir, derived from measurements, the mean absolute error was 0.33 eV (29% of the mean size) in rev-vdW-DF2, 0.49 (43%) in r²SCAN+rVV10, 0.33 (29%) in optB88-vdW and 0.29 (25%) in RPBE. In rev-vdW-DF2, all of them were too strong. RPBE's error is mostly that of NH₃ and two alkanes, which it binds too weakly or not at all. In rev-vdW-DF2, 7 differences between them of over 0.2 eV (0.61 on average) were 25% off, and 100% had the right sign. So rev-vdW-DF2 missed our pass mark (0.2 eV and 25%, with differences under 50% off and 85% right in sign). Trends between faces are barely tested. No measured case had a halogen, a precursor or a large ligand, or was on Mo or a compound.", "A random 75 early fragments were searched again, about three times as hard and from another seed. In rev-vdW-DF2 that found a state over 0.1 eV lower (3% of a mean formation energy) in 6 of them, by at most 0.8 eV. The larger ones among them had had about 50 to 65 starts on PET-MAD, where later ones have 112."], "adsorption_energy_eV": {"reaction": "HCN(g) → HCN*", "rev-vdW-DF2": -1.17, "r²SCAN+rVV10": -1.4, "optB88-vdW": -1.15, "RPBE": -0.76, "range": "0.64 eV, 57% of their mean size (0.25 eV without RPBE)", "signs": "agree"}, "formation_energy_eV": {"reaction": "CH4(g) + NH3(g) → HCN* + 3 H2(g)", "rev-vdW-DF2": 2.04, "r²SCAN+rVV10": 2.19, "optB88-vdW": 1.95, "RPBE": 2.44, "range": "0.49 eV, 23% of their mean size (0.24 eV without RPBE)", "signs": "agree"}, "desorption": {"about": "Whole, by detailed balance with an ideal gas, assuming that every collision sticks with no barrier, on 15 sites a nm². It may react sooner. The adsorbate's atoms vibrate harmonically on a rigid slab, with imaginary modes and those under 50 cm⁻¹ raised to that, which understates the entropy of what is loosely bound.", "°C": [200, 300, 400], "rev-vdW-DF2_zero_point_change_on_adsorbing_eV": 0.07, "free_energy_of_adsorption_at_10_Pa_eV": {"rev-vdW-DF2": [0.07, 0.32, 0.57], "r²SCAN+rVV10": [-0.15, 0.1, 0.35], "optB88-vdW": [0.1, 0.35, 0.6], "RPBE": [0.48, 0.73, 0.98]}, "log10_rate_constant_per_s": {"rev-vdW-DF2": [5.0, 7.0, 8.4], "r²SCAN+rVV10": [2.5, 5.0, 6.7], "optB88-vdW": [5.2, 7.2, 8.6], "RPBE": [9.3, 10.6, 11.5], "range": [6.8, 5.6, 4.8], "range_without_RPBE": [2.7, 2.2, 1.9]}}, "in_rev-vdW-DF2": {"bonded": "C to 1 Si; N to 1 Si", "bonds_to_the_slab_Å": {"C1–Si(s)": [2.02], "N3–Si(s)": [1.81]}, "own_bonds_Å": {"C1–H2": 1.1, "C1–N3": 1.28}, "bader_charge_e": -1.19, "bader_charges_e": {"C1": 0.2, "H2": 0.07, "N3": -1.45}, "work_function_eV": {"clean": 5.07, "with_it": 4.97}, "largest_move_of_a_slab_atom_Å": 0.23, "wavenumbers_cm-1": "108 279 346 426 540 772 1194 1489 2952", "poses_and_their_eV_above_it_on_the_structures_mesh": [["C to 1 Si; N to 1 Si", 0.0], ["C to 1 Pt and 1 Si; N to 1 Si", 0.26]], "structure_Å": "C1 0.00 0.00 1.69; H2 -0.33 -0.32 2.69; N3 0.94 0.86 1.58; Si(s) -0.77 -0.83 0.01; Si(s) 1.40 1.50 -0.05"}, "run_times": ["a search for a fragment's poses with the learned potential PET-MAD (99 atoms): 216 s on 16 vCPUs (AMD EPYC).", "relaxations with a learned potential, and not DFT (99 atoms): 12 s on one shared H100.", "rev-vdW-DF2 relaxation of a slab, 3 runs (96 to 99 atoms): 43 to 217 s each on 16 vCPUs (AMD EPYC, Intel Xeon).", "rev-vdW-DF2 single point on a slab, with a search for lower electronic states, 3 runs (96 to 99 atoms): 25 to 342 s each on 16 vCPUs (AMD EPYC).", "r²SCAN+rVV10 single point on a slab, with a search for lower electronic states, 2 runs (96 to 99 atoms): 137 to 457 s each on 16 vCPUs (AMD EPYC, Intel Xeon).", "optB88-vdW single point on a slab, with a search for lower electronic states, 2 runs (96 to 99 atoms): 42 to 46 s each on 16 vCPUs (AMD EPYC).", "RPBE single point on a slab, with a search for lower electronic states, 2 runs (96 to 99 atoms): 25 to 253 s each on 16 vCPUs (AMD EPYC, Intel Xeon).", "rev-vdW-DF2 force constants of an adsorbate by finite differences in the DFT code (99 atoms): 538 s on 16 vCPUs (AMD EPYC)."]}